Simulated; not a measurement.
{"material": "amorphous Si₀.₆Al₀.₄O₁.₈ on Ge", "family": "amorphous insulators on silicon, germanium and other cubic channels", "design": {"channel": "Ge", "host": "Si", "guest": "Al", "share": 0.4, "nitrogen": 0}, "what": "one periodic stack of amorphous Si₀.₆Al₀.₄O₁.₈ and Ge(001), with two interfaces", "formula": "Al20Ge88O106Si30", "method": "A stack is periodic, with two abrupt interfaces on Ge(001), and has no native oxide, interlayer, hydrogen or fixed charge. The insulator has just enough extra anions to take the electrons of the faces' cut bonds. The insulator was melted and quenched between the faces by the learned potential PET-MAD, with every mass set to 25 u, under restraints that keep the channel whole, its back bonds free of anions, the anions apart and the film unpolarised. Then r²SCAN relaxed it for up to about eight steps at one k-point, with the channel's inner planes held, and lined up the two sides by the potentials at their atoms. The insulator's edges are medians over 6 cells of the glass alone, which PET-MAD quenched and r²SCAN relaxed. They are from PBE0 with 1/ε∞ of exact exchange, in one snapshot of PET-MAD's zero-point and 300 K vibrations. The channel's edges are HSE06's at r²SCAN's lattice, with the valence edge raised as spin–orbit coupling raises r²SCAN's. The code is our DFT code, but for the channel's lattice and spin–orbit shift and the glass's ε∞, which are VASP's.", "check_against_measurements": {"summary": "This method failed its check, against internal photoemission from one group on 12 channels and photoemission from seven groups on silicon. Between channels, a change in the insulator's conduction edge over the channel's valence edge was 0.68 eV off (root mean square), where 0.5 was allowed and predicting no change gives 0.70. A change of insulator was 0.69 eV off for electrons, against 0.64, and 0.87 for holes, against 0.92. Without silica, both were about twice as far off as predicting no change. Against internal photoemission, the conduction edges of insulators other than silica lay 0.5 eV too low on silicon, on average, and 0.5 eV too high on germanium. Barriers for holes were 0.7 eV too high on average, and Al₂O₃'s and HfO₂'s on silicon 0.9 to 2.3 eV too high. Nine of the alloy channels weren't compared, SiGe among them. The channel's gap, which the barrier for electrons subtracts, is unchecked, as are the density, the permittivity and the bonds.", "properties": {}}, "caveats": ["The potential feels no long-range field, and it sets where the ions near the interface end up, and so the interface's dipole. Melting eight pairs again in r²SCAN moved their mean barriers by up to 0.7 eV, and the standard errors leave that out.", "A stack has a gap if r²SCAN gives it over 0.3 eV at its one k-point. The others are averaged in, and the mean is unsound if they are the majority.", "By our own rule, a cell is partly crystallised if its cations' strongest Bragg peak is over half a perfect crystal's. Glassy ones have 0.15 to 0.4 of it, and some lie between.", "The hybrid's gaps of these glasses can miss those of real films by about 2 eV either way. Silica's is 9.9 eV against a measured 8.9 (Afanas'ev and Stesmans, 2000)."], "this_stack": {"electron_barrier_ev": 4.169, "hole_barrier_ev": 3.92, "r2scan_gap_at_one_k_point_ev": 0.628}, "mean_of_all_stacks": {"electron_barrier_ev": 4.495, "hole_barrier_ev": 3.595, "percent_with_a_gap": 70.0}, "partly_crystallised": false, "strongest_bragg_peak_of_the_cations": 0.241, "mean_atom_of_the_channel_faces": {"bonds_to_insulator_anions": 1.938, "bonds_to_insulator_cations": 0.125, "bonds_along_the_face": 0.125, "share_with_under_four_bonds": 0.062}, "largest_force_left_ev_angstrom": 0.178, "quench_ps": 13.8, "structure_from_learned_potential": {"lattice_angstrom": [[11.361, 0.0, 0.0], [0.0, 11.361, 0.0], [0.0, 0.0, 32.679]], "sites_fractional": [["Ge", 0.9032, 0.0242, 0.4548], ["Ge", 0.2623, 0.2261, 0.4363], ["Ge", 0.9788, 0.4774, 0.4305], ["Ge", 0.2392, 0.7991, 0.4323], ["Ge", 0.4996, 0.9166, 0.4541], ["Ge", 0.7553, 0.2881, 0.4273], ["Ge", 0.5333, 0.5458, 0.4216], ["Ge", 0.702, 0.6862, 0.4283], ["Ge", 0.1326, 0.3639, 0.3946], ["Ge", 0.3873, 0.1001, 0.3921], ["Ge", 0.0945, 0.9091, 0.3901], ["Ge", 0.3584, 0.6396, 0.393], ["Ge", 0.6139, 0.383, 0.3828], ["Ge", 0.8682, 0.1335, 0.3903], ["Ge", 0.6176, 0.8607, 0.3934], ["Ge", 0.8732, 0.6197, 0.3883], ["Ge", 0.0064, 0.2505, 0.3484], ["Ge", 0.2481, 0.9984, 0.3468], ["Ge", 0.0019, 0.7535, 0.3486], ["Ge", 0.2464, 0.4985, 0.35], ["Ge", 0.4904, 0.2421, 0.3473], ["Ge", 0.7441, 0.9944, 0.3503], ["Ge", 0.4918, 0.7491, 0.3469], ["Ge", 0.7509, 0.5003, 0.344], ["Ge", 0.125, 0.125, 0.3042], ["Ge", 0.375, 0.375, 0.3042], ["Ge", 0.125, 0.625, 0.3042], ["Ge", 0.375, 0.875, 0.3042], ["Ge", 0.625, 0.125, 0.3042], ["Ge", 0.875, 0.375, 0.3042], ["Ge", 0.625, 0.625, 0.3042], ["Ge", 0.875, 0.875, 0.3042], ["Ge", 0.0, 0.0, 0.2607], ["Ge", 0.25, 0.25, 0.2607], ["Ge", 0.0, 0.5, 0.2607], ["Ge", 0.25, 0.75, 0.2607], ["Ge", 0.5, 0.0, 0.2607], ["Ge", 0.75, 0.25, 0.2607], ["Ge", 0.5, 0.5, 0.2607], ["Ge", 0.75, 0.75, 0.2607], ["Ge", 0.125, 0.375, 0.2173], ["Ge", 0.375, 0.125, 0.2173], ["Ge", 0.125, 0.875, 0.2173], ["Ge", 0.375, 0.625, 0.2173], ["Ge", 0.625, 0.375, 0.2173], ["Ge", 0.875, 0.125, 0.2173], ["Ge", 0.625, 0.875, 0.2173], ["Ge", 0.875, 0.625, 0.2173], ["Ge", 0.0, 0.25, 0.1738], ["Ge", 0.25, 0.0, 0.1738], ["Ge", 0.0, 0.75, 0.1738], ["Ge", 0.25, 0.5, 0.1738], ["Ge", 0.5, 0.25, 0.1738], ["Ge", 0.75, 0.0, 0.1738], ["Ge", 0.5, 0.75, 0.1738], ["Ge", 0.75, 0.5, 0.1738], ["Ge", 0.125, 0.125, 0.1304], ["Ge", 0.375, 0.375, 0.1304], ["Ge", 0.125, 0.625, 0.1304], ["Ge", 0.375, 0.875, 0.1304], ["Ge", 0.625, 0.125, 0.1304], ["Ge", 0.875, 0.375, 0.1304], ["Ge", 0.625, 0.625, 0.1304], ["Ge", 0.875, 0.875, 0.1304], ["Ge", 0.0032, 0.9914, 0.0863], ["Ge", 0.262, 0.2407, 0.0892], ["Ge", 0.9977, 0.5002, 0.088], ["Ge", 0.2506, 0.755, 0.0877], ["Ge", 0.5076, 0.0017, 0.0828], ["Ge", 0.751, 0.2484, 0.0867], ["Ge", 0.5026, 0.5036, 0.0878], ["Ge", 0.7577, 0.7527, 0.0828], ["Ge", 0.1384, 0.3761, 0.0537], ["Ge", 0.3803, 0.1293, 0.0391], ["Ge", 0.1308, 0.8688, 0.0406], ["Ge", 0.3852, 0.6412, 0.0463], ["Ge", 0.6228, 0.3737, 0.0452], ["Ge", 0.8838, 0.1259, 0.0458], ["Ge", 0.652, 0.8977, 0.0367], ["Ge", 0.8918, 0.624, 0.0389], ["Ge", 0.0405, 0.2314, 0.0128], ["Ge", 0.2334, 0.017, 0.9987], ["Ge", 0.0623, 0.7005, 0.9961], ["Ge", 0.2594, 0.5027, 0.0127], ["Ge", 0.4667, 0.3014, 0.9998], ["Ge", 0.7975, 0.0257, 0.9871], ["Ge", 0.5281, 0.7528, 0.0017], ["Ge", 0.7376, 0.5089, 0.0026], ["O", 0.6793, 0.2601, 0.8142], ["O", 0.3934, 0.4256, 0.535], ["O", 0.1363, 0.7564, 0.778], ["Al", 0.3152, 0.6664, 0.8593], ["Si", 0.1111, 0.1273, 0.7698], ["O", 0.433, 0.9147, 0.7903], ["O", 0.1582, 0.7577, 0.482], ["Al", 0.6805, 0.5718, 0.8549], ["Si", 0.6453, 0.3469, 0.6497], ["O", 0.3449, 0.9074, 0.4474], ["O", 0.0514, 0.1308, 0.8144], ["Al", 0.2111, 0.9003, 0.6391], ["Si", 0.8988, 0.8124, 0.9405], ["O", 0.2993, 0.4511, 0.6736], ["Al", 0.0797, 0.4031, 0.7483], ["O", 0.7027, 0.6433, 0.6167], ["O", 0.6515, 0.1138, 0.5385], ["O", 0.6125, 0.438, 0.8594], ["O", 0.9329, 0.0743, 0.6692], ["O", 0.3671, 0.0865, 0.5386], ["O", 0.0927, 0.7949, 0.6207], ["O", 0.752, 0.6162, 0.8068], ["Si", 0.6592, 0.105, 0.4912], ["Si", 0.8776, 0.903, 0.8512], ["O", 0.0735, 0.4235, 0.6966], ["O", 0.7479, 0.4468, 0.6571], ["O", 0.0036, 0.8693, 0.8309], ["Al", 0.0454, 0.5245, 0.5821], ["Si", 0.0844, 0.269, 0.5893], ["Al", 0.2179, 0.1023, 0.5234], ["O", 0.6249, 0.0261, 0.6796], ["O", 0.4801, 0.8456, 0.69], ["O", 0.0105, 0.2084, 0.8992], ["O", 0.0229, 0.0469, 0.7416], ["O", 0.5477, 0.8231, 0.845], ["Al", 0.501, 0.7954, 0.8975], ["O", 0.9986, 0.8135, 0.5447], ["O", 0.6601, 0.1217, 0.7522], ["O", 0.5129, 0.088, 0.6051], ["O", 0.6969, 0.7985, 0.5521], ["O", 0.9086, 0.5483, 0.6046], ["O", 0.9862, 0.4387, 0.9077], ["O", 0.2324, 0.0969, 0.8768], ["O", 0.8674, 0.8246, 0.8929], ["O", 0.0235, 0.7446, 0.9464], ["Si", 0.4669, 0.2599, 0.9147], ["O", 0.5389, 0.0596, 0.4684], ["O", 0.1826, 0.156, 0.4742], ["Al", 0.3867, 0.0575, 0.7663], ["O", 0.6159, 0.6145, 0.9913], ["Al", 0.836, 0.4359, 0.9078], ["O", 0.443, 0.9541, 0.8885], ["O", 0.6272, 0.255, 0.6879], ["O", 0.3852, 0.561, 0.6079], ["Si", 0.9122, 0.0876, 0.6204], ["Si", 0.2536, 0.3901, 0.8822], ["O", 0.9111, 0.9347, 0.9665], ["Al", 0.8975, 0.5514, 0.8189], ["Si", 0.0143, 0.9896, 0.6972], ["O", 0.2773, 0.9518, 0.9538], ["Si", 0.3968, 0.0509, 0.5838], ["O", 0.5201, 0.4159, 0.647], ["O", 0.6016, 0.7565, 0.7727], ["O", 0.7844, 0.8454, 0.8186], ["Si", 0.6084, 0.8886, 0.6719], ["Al", 0.5079, 0.9823, 0.8397], ["O", 0.1667, 0.3343, 0.846], ["O", 0.1643, 0.5889, 0.9814], ["O", 0.3087, 0.9685, 0.6074], ["O", 0.4588, 0.6184, 0.6797], ["O", 0.2403, 0.5234, 0.861], ["O", 0.4746, 0.1255, 0.8059], ["Si", 0.0933, 0.7626, 0.8253], ["O", 0.1686, 0.9578, 0.5225], ["O", 0.5248, 0.8253, 0.4964], ["O", 0.1608, 0.1768, 0.5642], ["Al", 0.857, 0.1494, 0.8998], ["O", 0.9874, 0.4439, 0.7937], ["O", 0.3248, 0.7116, 0.7348], ["Al", 0.3262, 0.035, 0.9116], ["O", 0.7962, 0.7376, 0.9615], ["O", 0.3994, 0.6763, 0.8129], ["Si", 0.1934, 0.662, 0.7474], ["Si", 0.4159, 0.5076, 0.6521], ["O", 0.2008, 0.7658, 0.8554], ["O", 0.8638, 0.6458, 0.676], ["O", 0.9827, 0.3118, 0.9707], ["Si", 0.6218, 0.1361, 0.7992], ["Al", 0.6566, 0.1375, 0.5907], ["Si", 0.7395, 0.7499, 0.7861], ["O", 0.987, 0.9095, 0.4727], ["O", 0.6371, 0.6709, 0.8911], ["O", 0.5658, 0.2176, 0.8822], ["Al", 0.6749, 0.6656, 0.9421], ["O", 0.7129, 0.6947, 0.4824], ["O", 0.8361, 0.7341, 0.7505], ["O", 0.5433, 0.6347, 0.54], ["Si", 0.164, 0.4229, 0.6596], ["O", 0.4497, 0.1126, 0.7214], ["Al", 0.4499, 0.5391, 0.5624], ["Si", 0.4855, 0.7829, 0.8019], ["Si", 0.3759, 0.4425, 0.4867], ["Si", 0.7176, 0.7774, 0.6003], ["O", 0.7799, 0.0626, 0.6078], ["Si", 0.6577, 0.3055, 0.8602], ["O", 0.1312, 0.1316, 0.9854], ["O", 0.8554, 0.81, 0.6091], ["O", 0.1226, 0.2619, 0.7543], ["O", 0.1875, 0.3528, 0.9246], ["O", 0.1311, 0.5417, 0.6307], ["O", 0.3949, 0.6907, 0.9015], ["Si", 0.0478, 0.3266, 0.9269], ["O", 0.0298, 0.6281, 0.8314], ["O", 0.1186, 0.6573, 0.7061], ["O", 0.0561, 0.3841, 0.5634], ["O", 0.1821, 0.5266, 0.7702], ["O", 0.8664, 0.3793, 0.4476], ["O", 0.7839, 0.2939, 0.8876], ["O", 0.2703, 0.5341, 0.4769], ["O", 0.125, 0.6124, 0.5497], ["Si", 0.8087, 0.5652, 0.6382], ["O", 0.3935, 0.1573, 0.9351], ["O", 0.7157, 0.8188, 0.6929], ["O", 0.7535, 0.5043, 0.9469], ["O", 0.6662, 0.2816, 0.6074], ["O", 0.6518, 0.0312, 0.83], ["Al", 0.141, 0.6794, 0.6549], ["O", 0.8682, 0.0372, 0.8649], ["O", 0.6196, 0.8573, 0.6236], ["O", 0.1593, 0.3095, 0.6306], ["O", 0.6917, 0.2322, 0.4716], ["O", 0.2806, 0.7646, 0.658], ["Si", 0.8445, 0.7656, 0.702], ["Al", 0.1249, 0.4899, 0.8224], ["O", 0.9994, 0.9883, 0.5984], ["Si", 0.6181, 0.7349, 0.5175], ["O", 0.5418, 0.3164, 0.9526], ["O", 0.961, 0.2125, 0.6051], ["O", 0.3875, 0.3545, 0.8882], ["O", 0.7806, 0.1202, 0.9455], ["O", 0.5602, 0.7903, 0.9494], ["Si", 0.5857, 0.1332, 0.7095], ["Al", 0.1197, 0.175, 0.8575], ["O", 0.3613, 0.3211, 0.4613], ["O", 0.3564, 0.4073, 0.9864], ["O", 0.1437, 0.9726, 0.6777], ["O", 0.7641, 0.0092, 0.4765], ["Al", 0.1459, 0.5987, 0.4989], ["O", 0.9494, 0.8593, 0.6965], ["O", 0.8256, 0.5239, 0.8652], ["Si", 0.3894, 0.7366, 0.6914], ["Si", 0.0801, 0.862, 0.5078], ["Si", 0.9818, 0.8495, 0.5923], ["O", 0.0219, 0.5562, 0.4722], ["O", 0.5023, 0.4968, 0.4711], ["O", 0.2393, 0.0673, 0.7698]]}, "structure_after_r2scan": {"lattice_angstrom": [[11.361, 0.0, 0.0], [0.0, 11.361, 0.0], [0.0, 0.0, 32.679]], "sites_fractional": [["Ge", 0.8965, 0.0306, 0.4813], ["Ge", 0.2574, 0.2362, 0.4378], ["Ge", 0.9774, 0.4678, 0.4332], ["Ge", 0.2342, 0.7915, 0.4341], ["Ge", 0.4955, 0.9055, 0.456], ["Ge", 0.7727, 0.2624, 0.4271], ["Ge", 0.5375, 0.5392, 0.4214], ["Ge", 0.6989, 0.6834, 0.4295], ["Ge", 0.126, 0.3601, 0.3919], ["Ge", 0.3664, 0.1168, 0.389], ["Ge", 0.0877, 0.9067, 0.3922], ["Ge", 0.359, 0.6325, 0.3917], ["Ge", 0.6256, 0.372, 0.3852], ["Ge", 0.8944, 0.1009, 0.3924], ["Ge", 0.6177, 0.8613, 0.3942], ["Ge", 0.8734, 0.6164, 0.3913], ["Ge", 0.998, 0.2425, 0.3478], ["Ge", 0.2414, 0.9926, 0.3474], ["Ge", 0.9963, 0.7511, 0.3493], ["Ge", 0.2446, 0.4956, 0.3492], ["Ge", 0.496, 0.2429, 0.3475], ["Ge", 0.747, 0.9956, 0.3505], ["Ge", 0.4913, 0.7487, 0.3475], ["Ge", 0.7517, 0.499, 0.345], ["Ge", 0.125, 0.125, 0.3042], ["Ge", 0.375, 0.375, 0.3042], ["Ge", 0.125, 0.625, 0.3042], ["Ge", 0.375, 0.875, 0.3042], ["Ge", 0.625, 0.125, 0.3042], ["Ge", 0.875, 0.375, 0.3042], ["Ge", 0.625, 0.625, 0.3042], ["Ge", 0.875, 0.875, 0.3042], ["Ge", 0.0, 0.0, 0.2607], ["Ge", 0.25, 0.25, 0.2607], ["Ge", 0.0, 0.5, 0.2607], ["Ge", 0.25, 0.75, 0.2607], ["Ge", 0.5, 0.0, 0.2607], ["Ge", 0.75, 0.25, 0.2607], ["Ge", 0.5, 0.5, 0.2607], ["Ge", 0.75, 0.75, 0.2607], ["Ge", 0.125, 0.375, 0.2173], ["Ge", 0.375, 0.125, 0.2173], ["Ge", 0.125, 0.875, 0.2173], ["Ge", 0.375, 0.625, 0.2173], ["Ge", 0.625, 0.375, 0.2173], ["Ge", 0.875, 0.125, 0.2173], ["Ge", 0.625, 0.875, 0.2173], ["Ge", 0.875, 0.625, 0.2173], ["Ge", 0.0, 0.25, 0.1738], ["Ge", 0.25, 0.0, 0.1738], ["Ge", 0.0, 0.75, 0.1738], ["Ge", 0.25, 0.5, 0.1738], ["Ge", 0.5, 0.25, 0.1738], ["Ge", 0.75, 0.0, 0.1738], ["Ge", 0.5, 0.75, 0.1738], ["Ge", 0.75, 0.5, 0.1738], ["Ge", 0.125, 0.125, 0.1304], ["Ge", 0.375, 0.375, 0.1304], ["Ge", 0.125, 0.625, 0.1304], ["Ge", 0.375, 0.875, 0.1304], ["Ge", 0.625, 0.125, 0.1304], ["Ge", 0.875, 0.375, 0.1304], ["Ge", 0.625, 0.625, 0.1304], ["Ge", 0.875, 0.875, 0.1304], ["Ge", 0.003, 0.9891, 0.0866], ["Ge", 0.261, 0.2407, 0.0895], ["Ge", 0.9972, 0.4998, 0.0886], ["Ge", 0.2512, 0.7533, 0.0883], ["Ge", 0.5084, 0.0011, 0.0833], ["Ge", 0.7504, 0.2467, 0.0874], ["Ge", 0.5036, 0.5024, 0.088], ["Ge", 0.7583, 0.7518, 0.083], ["Ge", 0.1344, 0.3735, 0.0538], ["Ge", 0.379, 0.1273, 0.0395], ["Ge", 0.1292, 0.8649, 0.041], ["Ge", 0.3827, 0.6366, 0.0466], ["Ge", 0.6216, 0.3697, 0.0452], ["Ge", 0.8814, 0.1229, 0.0465], ["Ge", 0.6498, 0.8942, 0.0366], ["Ge", 0.8895, 0.6211, 0.0388], ["Ge", 0.0376, 0.2275, 0.0134], ["Ge", 0.2318, 0.0134, 0.0006], ["Ge", 0.0587, 0.6973, 0.9963], ["Ge", 0.2562, 0.4991, 0.0136], ["Ge", 0.4637, 0.2988, 0.0007], ["Ge", 0.7971, 0.0189, 0.9883], ["Ge", 0.5285, 0.7447, 0.0037], ["Ge", 0.7367, 0.5037, 0.0038], ["O", 0.675, 0.2429, 0.815], ["O", 0.394, 0.4061, 0.5313], ["O", 0.1263, 0.7448, 0.7784], ["Al", 0.308, 0.6542, 0.8593], ["Si", 0.1061, 0.1143, 0.7688], ["O", 0.4245, 0.9023, 0.791], ["O", 0.1489, 0.7475, 0.4826], ["Al", 0.671, 0.5618, 0.8553], ["Si", 0.6417, 0.3309, 0.6577], ["O", 0.3406, 0.899, 0.4478], ["O", 0.0507, 0.112, 0.8141], ["Al", 0.1976, 0.885, 0.6392], ["Si", 0.8915, 0.8039, 0.9413], ["O", 0.2918, 0.4345, 0.6785], ["Al", 0.0678, 0.391, 0.7488], ["O", 0.6995, 0.6221, 0.6167], ["O", 0.6298, 0.1318, 0.5384], ["O", 0.6049, 0.4266, 0.8578], ["O", 0.9157, 0.0606, 0.6685], ["O", 0.3553, 0.0576, 0.5378], ["O", 0.0775, 0.7824, 0.6218], ["O", 0.743, 0.6073, 0.8079], ["Si", 0.6444, 0.0983, 0.4922], ["Si", 0.8693, 0.8941, 0.8514], ["O", 0.0627, 0.4119, 0.6972], ["O", 0.7489, 0.4286, 0.6584], ["O", 0.9961, 0.857, 0.8327], ["Al", 0.0462, 0.5079, 0.5832], ["Si", 0.0836, 0.253, 0.5917], ["Al", 0.2085, 0.0919, 0.5239], ["O", 0.6237, 0.0012, 0.6815], ["O", 0.4674, 0.8309, 0.6905], ["O", 0.0033, 0.1983, 0.899], ["O", 0.015, 0.0367, 0.7407], ["O", 0.5377, 0.8101, 0.8459], ["Al", 0.4921, 0.7818, 0.8986], ["O", 0.9959, 0.7995, 0.5457], ["O", 0.6621, 0.0895, 0.7559], ["O", 0.4995, 0.071, 0.605], ["O", 0.6861, 0.7817, 0.5528], ["O", 0.909, 0.5315, 0.6057], ["O", 0.9787, 0.4286, 0.9074], ["O", 0.2254, 0.0901, 0.8789], ["O", 0.8564, 0.8195, 0.894], ["O", 0.0168, 0.7362, 0.9464], ["Si", 0.4602, 0.2518, 0.9153], ["O", 0.5223, 0.0513, 0.4705], ["O", 0.1904, 0.1771, 0.4796], ["Al", 0.3844, 0.0464, 0.7659], ["O", 0.6134, 0.6061, 0.9931], ["Al", 0.8287, 0.4264, 0.9083], ["O", 0.4334, 0.9409, 0.8901], ["O", 0.6543, 0.225, 0.6913], ["O", 0.4121, 0.4885, 0.6111], ["Si", 0.8976, 0.0793, 0.6197], ["Si", 0.2455, 0.3793, 0.882], ["O", 0.9071, 0.9228, 0.9691], ["Al", 0.8879, 0.5407, 0.8194], ["Si", 0.0002, 0.9784, 0.6963], ["O", 0.2715, 0.9454, 0.9558], ["Si", 0.3847, 0.0305, 0.5835], ["O", 0.5223, 0.3942, 0.6745], ["O", 0.5944, 0.7471, 0.7733], ["O", 0.7776, 0.8365, 0.8183], ["Si", 0.5984, 0.8658, 0.6727], ["Al", 0.4973, 0.9689, 0.8411], ["O", 0.1576, 0.3225, 0.8463], ["O", 0.159, 0.5838, 0.9826], ["O", 0.2985, 0.9472, 0.6074], ["O", 0.4463, 0.6079, 0.6772], ["O", 0.232, 0.5119, 0.8606], ["O", 0.4703, 0.1105, 0.8068], ["Si", 0.085, 0.7505, 0.8257], ["O", 0.1395, 0.9598, 0.5136], ["O", 0.5143, 0.8058, 0.4967], ["O", 0.1601, 0.1559, 0.5685], ["Al", 0.8501, 0.1403, 0.8995], ["O", 0.9766, 0.4327, 0.7944], ["O", 0.3128, 0.6954, 0.7344], ["Al", 0.3198, 0.0264, 0.913], ["O", 0.7888, 0.7293, 0.9622], ["O", 0.3929, 0.6633, 0.8131], ["Si", 0.1808, 0.6496, 0.7473], ["Si", 0.4179, 0.4773, 0.6597], ["O", 0.1939, 0.7532, 0.8553], ["O", 0.8607, 0.6306, 0.6762], ["O", 0.9774, 0.3027, 0.9706], ["Si", 0.6184, 0.1167, 0.8017], ["Al", 0.636, 0.14, 0.5911], ["Si", 0.7324, 0.7394, 0.7863], ["O", 0.9547, 0.8818, 0.4727], ["O", 0.6275, 0.6586, 0.8923], ["O", 0.5589, 0.2093, 0.8829], ["Al", 0.6683, 0.6555, 0.9429], ["O", 0.7036, 0.6758, 0.4837], ["O", 0.8297, 0.7192, 0.7512], ["O", 0.5353, 0.6174, 0.5433], ["Si", 0.159, 0.4087, 0.6618], ["O", 0.4563, 0.1022, 0.7229], ["Al", 0.4604, 0.5027, 0.5634], ["Si", 0.4779, 0.7711, 0.8023], ["Si", 0.3787, 0.4441, 0.4845], ["Si", 0.7075, 0.7572, 0.6006], ["O", 0.7639, 0.069, 0.6064], ["Si", 0.6508, 0.2945, 0.86], ["O", 0.1278, 0.1257, 0.9873], ["O", 0.8437, 0.7952, 0.6093], ["O", 0.113, 0.2512, 0.7554], ["O", 0.1801, 0.344, 0.9248], ["O", 0.1309, 0.5268, 0.632], ["O", 0.3853, 0.6778, 0.9022], ["Si", 0.0405, 0.3166, 0.9266], ["O", 0.0204, 0.6166, 0.8321], ["O", 0.1029, 0.647, 0.7067], ["O", 0.061, 0.3677, 0.5649], ["O", 0.1705, 0.515, 0.7704], ["O", 0.8692, 0.3651, 0.4494], ["O", 0.7762, 0.2846, 0.8881], ["O", 0.2719, 0.5355, 0.4781], ["O", 0.1264, 0.5997, 0.5524], ["Si", 0.8068, 0.5473, 0.6388], ["O", 0.3898, 0.1478, 0.9362], ["O", 0.7024, 0.7911, 0.6938], ["O", 0.7488, 0.4955, 0.9481], ["O", 0.6276, 0.2808, 0.6122], ["O", 0.6427, 0.0176, 0.8352], ["Al", 0.126, 0.6654, 0.6555], ["O", 0.8622, 0.0293, 0.8644], ["O", 0.6086, 0.8348, 0.6244], ["O", 0.1551, 0.2938, 0.6335], ["O", 0.686, 0.2167, 0.4679], ["O", 0.2658, 0.7501, 0.6582], ["Si", 0.8356, 0.7492, 0.7024], ["Al", 0.1154, 0.4786, 0.8224], ["O", 0.9789, 0.9764, 0.5971], ["Si", 0.6078, 0.7158, 0.5184], ["O", 0.5348, 0.3119, 0.9528], ["O", 0.9568, 0.2015, 0.6061], ["O", 0.3794, 0.3444, 0.8886], ["O", 0.7788, 0.1104, 0.946], ["O", 0.5519, 0.778, 0.9508], ["Si", 0.5944, 0.1096, 0.712], ["Al", 0.1129, 0.1632, 0.8572], ["O", 0.3684, 0.3355, 0.4523], ["O", 0.3508, 0.4009, 0.9874], ["O", 0.1288, 0.9621, 0.6762], ["O", 0.7418, 0.994, 0.4823], ["Al", 0.1454, 0.5903, 0.5014], ["O", 0.9349, 0.8486, 0.697], ["O", 0.8163, 0.5148, 0.866], ["Si", 0.3757, 0.7223, 0.6907], ["Si", 0.0599, 0.8497, 0.5049], ["Si", 0.9693, 0.8365, 0.5923], ["O", 0.0218, 0.5364, 0.4768], ["O", 0.5051, 0.504, 0.4722], ["O", 0.2362, 0.0582, 0.7669]]}, "definitions": "The barrier for holes is the channel's valence edge less the insulator's, and that for electrons is the insulator's conduction edge less the channel's. By our own rule, the glass's valence edge passes over one filled level for every 20 anions, which in oxides usually puts it 0.2 to 0.7 eV under the highest, and with nitrogen can put it further. Its conduction edge passes over up to as many empty levels that are spread over fewer than ten atoms.", "run_times": ["r²SCAN and HSE06 on the channel's crystal in our DFT code (8 atoms): 44 s on 16 vCPUs (Intel Xeon).", "melt, quench and vibrations of the glass with PET-MAD, 6 runs (112 atoms): 2,626 to 3,510 s each on 4 vCPUs (AMD EPYC).", "r²SCAN relaxation of the glass in our DFT code, 6 runs (112 atoms): 91 to 248 s each on 16 vCPUs (AMD EPYC, Intel Xeon).", "levels of the glass in our DFT code, once with HSE06 and twice with dielectric-dependent PBE0, 6 runs (112 atoms): 170 to 353 s each on 16 vCPUs (AMD EPYC, Intel Xeon).", "melt and quench of the insulator on the channel with PET-MAD, 10 runs (244 atoms): 674 to 1,602 s each on 16 vCPUs (AMD EPYC, Intel Xeon).", "r²SCAN relaxation of the stack in our DFT code, 10 runs (244 atoms): 196 to 440 s each on 16 vCPUs (AMD EPYC, Intel Xeon)."]}